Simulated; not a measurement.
{"formula": "Ti2O3", "space_group": "R-3c", "property": "relaxed structure and ground state", "method": {"name": "revPBE", "program": "dft", "in_general": "The crystal is relaxed with density functional theory in a plane-wave PAW code, using revPBE, a GGA functional, with spin. DFT starts from a learned potential's guess (PET-MAD or PET-OMat) where that lies near the starting structure, and from the starting structure too where the guess goes far. A few collinear magnetic orders are tried wherever a moment survives, and the relaxation keeps the starting symmetry unless such an order lowers it. All this is at 0 K, for perfectly ordered crystals, without zero-point energy, spin–orbit coupling, a Hubbard U or long-range dispersion forces."}, "structure": {"cell": {"a": 5.135, "c": 14.063}, "sites": [["Ti", "12c", 0, 0, 0.1552], ["O", "18e", 0.3125, 0, 0.25]], "relaxed_in": "revPBE", "starting_structure": "a measured one from the Crystallography Open Database", "before_relaxation": {"space_group": "R-3c", "cell": {"a": 5.149, "c": 13.642}, "sites": [["Ti", "12c", 0, 0, 0.155], ["O", "18e", 0.317, 0, 0.25]]}}, "values": {"volume_Å3_per_atom": 10.7, "density_g_per_cm3": 4.46, "formation_energy_eV_per_atom": -2.715, "band_gap_eV": 0.0, "magnetic_order": "none"}, "measured": ["Measured at an unlisted temperature: a = 5.149 Å and c = 13.642 Å (Zeitschrift für Kristallographie 117, 235, 1962; COD 9008082). The relaxed volume is 2.5% larger. In the measured cell, the relaxed fractional coordinates put every atom within 0.03 Å of its measured place."], "notes_on_the_results": {"notes": ["Relaxed Ti₂O₃: space group R-3c, 10 atoms in the primitive cell, 10.70 Å³ per atom, 4.46 g/cm³", "Neighbours: Ti has 6 O (3 at 2.04 and 3 at 2.09 Å) [TiO₆ octahedron, angles 84 to 97°]. O has 4 Ti (2 at 2.04 and 2 at 2.09 Å). The shortest Ti–Ti distance is 2.67 Å.", "Formation energy: −2.715 eV per atom, from hcp Ti (space group P6_3/mmc) and O₂ molecules.", "Magnetism: no moments. No lower state came from starting with parallel or opposed spins.", "Band gap (revPBE): none, so it is a metal. The density of states at the Fermi level, averaged over about 0.1 eV, is 0.39 per eV per atom."]}, "run_times": {"this_calculation": ["revPBE single point, 10 runs: from 3 s (10 atoms, 200 k-points, light settings) to 24 s (20 atoms, 100 k-points, spin-polarised, light settings) on 4 vCPUs (AMD EPYC), summing to 1.9 min.", "revPBE relaxation (10 atoms, 432 k-points, 8 steps): 23 s on 4 vCPUs (AMD EPYC).", "revPBE single point with band energies (10 atoms, 432 k-points, bands at 247 k-points): 9 s on 4 vCPUs (AMD EPYC).", "Together these used 9.7 vCPU-minutes."]}}